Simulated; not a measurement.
{"series": "Ions by the loss of X from NX3, in the gas", "what_changes": "the ligand X", "about": "These values are gathered from the members' own records, and the series may have further members that aren't given here. A pair of members is compared in the methods that have both. The methods disagree on it if two put it in opposite orders, each by more than any stated margin, and it's otherwise too close to tell if one is within that margin. Signs are counted likewise. A percentage is null where the mean size is within the margin. Agreement between methods doesn't show that they're right.", "quantities": [{"quantity": "the threshold at 0 K of dissociative attachment, with the electron on what is lost, in eV", "methods_and_checks": ["A threshold is the least energy that an electron has to bring for the parts at rest, with no barrier or resonance calculated, and a negative one means that the step gives out energy. Single points in PySCF, in a triple-zeta basis with diffuse functions (quadruple zeta for CCSD(T)), on ωB97X-D3(BJ) structures, with a shared spin–orbit shift and, unless the value is vertical, zero-point energy. A member may never have been made. Each ion has the lowest form that any start reached. Other isomers weren't searched for, and may lie lower. Thresholds of attachment aren't checked against measurements."], "members": [{"member": "e⁻ + NH3 → NH2 + H⁻ (X = H)", "ωB97M-V": 3.78, "PBE0-D3(BJ)": 3.83, "r²SCAN-D4": 3.68, "B2GP-PLYP-D3(BJ)": 3.94, "CCSD(T)": 3.81}, {"member": "e⁻ + NCl3 → NCl2 + Cl⁻ (X = Cl)", "ωB97M-V": -2.11, "PBE0-D3(BJ)": -2.16, "r²SCAN-D4": -2.28, "B2GP-PLYP-D3(BJ)": -2.13, "CCSD(T)": -2.07}, {"member": "e⁻ + NBr3 → NBr2 + Br⁻ (X = Br)", "ωB97M-V": -2.12, "PBE0-D3(BJ)": -2.18, "r²SCAN-D4": -2.3, "B2GP-PLYP-D3(BJ)": -2.06, "CCSD(T)": -2.08}, {"member": "e⁻ + NI3 → NI2 + I⁻ (X = I)", "ωB97M-V": -1.98, "PBE0-D3(BJ)": -2.09, "r²SCAN-D4": -2.27, "B2GP-PLYP-D3(BJ)": -1.84, "CCSD(T)": -1.97}], "agreement": {"margin": 0.05, "all methods": {"on_each_member's_sign": {"agree": 4, "disagree": 0}, "on_each_pair's_order": {"agree": 3, "disagree": 0, "too_close_to_tell": 3}}, "PBE0-D3(BJ) against ωB97M-V": {"on_each_member's_sign": {"agree": 4, "disagree": 0}, "on_each_pair's_order": {"agree": 5, "disagree": 0, "too_close_to_tell": 1}, "mean_difference": -0.0425, "mean_absolute_difference_as_percent_of_the_mean_size": 2.7, "mean_absolute_difference_in_changes_between_members_as_percent_of_their_mean_size": 2.7}, "r²SCAN-D4 against ωB97M-V": {"on_each_member's_sign": {"agree": 4, "disagree": 0}, "on_each_pair's_order": {"agree": 3, "disagree": 0, "too_close_to_tell": 3}, "mean_difference": -0.185, "mean_absolute_difference_as_percent_of_the_mean_size": 7.4, "mean_absolute_difference_in_changes_between_members_as_percent_of_their_mean_size": 3.3}, "B2GP-PLYP-D3(BJ) against ωB97M-V": {"on_each_member's_sign": {"agree": 4, "disagree": 0}, "on_each_pair's_order": {"agree": 5, "disagree": 0, "too_close_to_tell": 1}, "mean_difference": 0.085, "mean_absolute_difference_as_percent_of_the_mean_size": 3.8, "mean_absolute_difference_in_changes_between_members_as_percent_of_their_mean_size": 3.5}, "CCSD(T) against ωB97M-V": {"on_each_member's_sign": {"agree": 4, "disagree": 0}, "on_each_pair's_order": {"agree": 5, "disagree": 0, "too_close_to_tell": 1}, "mean_difference": 0.03, "mean_absolute_difference_as_percent_of_the_mean_size": 1.2, "mean_absolute_difference_in_changes_between_members_as_percent_of_their_mean_size": 0.6}}}, {"quantity": "the threshold at 0 K of dissociative ionisation, in eV", "methods_and_checks": ["A threshold is the least energy that an electron has to bring for the parts at rest, with no barrier or resonance calculated, and a negative one means that the step gives out energy. Single points in PySCF, in a triple-zeta basis with diffuse functions (quadruple zeta for CCSD(T)), on ωB97X-D3(BJ) structures, with a shared spin–orbit shift and, unless the value is vertical, zero-point energy. A member may never have been made. Each ion has the lowest form that any start reached. Other isomers weren't searched for, and may lie lower. The check that follows covers only the members that are marked as within it. On 16 measured thresholds of dissociative ionisation (of halomethanes, three hydrides and three carbonyls), ωB97M-V is off by a mean of 0.25 eV (2.1%), which passes the limit of 3% that was set beforehand, as do its trends."], "members": [{"member": "e⁻ + NH3 → NH2⁺ + H + 2 e⁻ (X = H)", "note": "It's within the check.", "ωB97M-V": 15.65, "PBE0-D3(BJ)": 15.51, "r²SCAN-D4": 15.44, "B2GP-PLYP-D3(BJ)": 15.53, "CCSD(T)": 15.66}, {"member": "e⁻ + NCl3 → NCl2⁺ + Cl + 2 e⁻ (X = Cl)", "ωB97M-V": 11.47, "PBE0-D3(BJ)": 11.46, "r²SCAN-D4": 11.35, "B2GP-PLYP-D3(BJ)": 11.38, "CCSD(T)": 11.45}, {"member": "e⁻ + NBr3 → NBr2⁺ + Br + 2 e⁻ (X = Br)", "ωB97M-V": 10.7, "PBE0-D3(BJ)": 10.7, "r²SCAN-D4": 10.6, "B2GP-PLYP-D3(BJ)": 10.65, "CCSD(T)": 10.7}, {"member": "e⁻ + NI3 → NI2⁺ + I + 2 e⁻ (X = I)", "note": "The methods disagree on the spin of NI2⁺: in CCSD(T) the singlet, at the neutral's structure, is 0.11 eV below the relaxed triplet that is given, in electronic energy. The singlet of NI2⁺ lies too close to its triplet to be sure of its spin.", "ωB97M-V": 9.88, "PBE0-D3(BJ)": 9.72, "r²SCAN-D4": 9.53, "B2GP-PLYP-D3(BJ)": 9.95, "CCSD(T)": 9.92}], "agreement": {"margin": 0.05, "all methods": {"on_each_member's_sign": {"agree": 4, "disagree": 0}, "on_each_pair's_order": {"agree": 6, "disagree": 0}}, "PBE0-D3(BJ) against ωB97M-V": {"on_each_member's_sign": {"agree": 4, "disagree": 0}, "on_each_pair's_order": {"agree": 6, "disagree": 0}, "mean_difference": -0.0775, "mean_absolute_difference_as_percent_of_the_mean_size": 0.6, "mean_absolute_difference_in_changes_between_members_as_percent_of_their_mean_size": 3.4}, "r²SCAN-D4 against ωB97M-V": {"on_each_member's_sign": {"agree": 4, "disagree": 0}, "on_each_pair's_order": {"agree": 6, "disagree": 0}, "mean_difference": -0.195, "mean_absolute_difference_as_percent_of_the_mean_size": 1.6, "mean_absolute_difference_in_changes_between_members_as_percent_of_their_mean_size": 4.6}, "B2GP-PLYP-D3(BJ) against ωB97M-V": {"on_each_member's_sign": {"agree": 4, "disagree": 0}, "on_each_pair's_order": {"agree": 6, "disagree": 0}, "mean_difference": -0.0475, "mean_absolute_difference_as_percent_of_the_mean_size": 0.7, "mean_absolute_difference_in_changes_between_members_as_percent_of_their_mean_size": 3.4}, "CCSD(T) against ωB97M-V": {"on_each_member's_sign": {"agree": 4, "disagree": 0}, "on_each_pair's_order": {"agree": 6, "disagree": 0}, "mean_difference": 0.0075, "mean_absolute_difference_as_percent_of_the_mean_size": 0.1, "mean_absolute_difference_in_changes_between_members_as_percent_of_their_mean_size": 1.1}}}, {"quantity": "the threshold at 0 K of dissociative attachment, with the electron on what remains, in eV", "methods_and_checks": ["A threshold is the least energy that an electron has to bring for the parts at rest, with no barrier or resonance calculated, and a negative one means that the step gives out energy. Single points in PySCF, in a triple-zeta basis with diffuse functions (quadruple zeta for CCSD(T)), on ωB97X-D3(BJ) structures, with a shared spin–orbit shift and, unless the value is vertical, zero-point energy. A member may never have been made. Each ion has the lowest form that any start reached. Other isomers weren't searched for, and may lie lower. Thresholds of attachment aren't checked against measurements."], "members": [{"member": "e⁻ + NH3 → NH2⁻ + H (X = H)", "ωB97M-V": 3.87, "PBE0-D3(BJ)": 3.87, "r²SCAN-D4": 3.83, "B2GP-PLYP-D3(BJ)": 3.81, "CCSD(T)": 3.81}, {"member": "e⁻ + NCl3 → NCl2⁻ (as loosely held pieces) + Cl (X = Cl)", "note": "NCl2⁻ has 1 stretched or broken N–Cl bond (4.59 Å). Without the long bond, its pieces are NCl (Hirshfeld charge -0.13) and Cl (Hirshfeld charge -0.87). So this value isn't comparable with an intact ion's.", "ωB97M-V": -0.62, "PBE0-D3(BJ)": -0.67, "r²SCAN-D4": -0.83, "B2GP-PLYP-D3(BJ)": -0.77, "CCSD(T)": -0.66}, {"member": "e⁻ + NBr3 → NBr2⁻ (as loosely held pieces) + Br (X = Br)", "note": "NBr2⁻ has 1 stretched or broken N–Br bond (4.89 Å). Without the long bond, its pieces are NBr (Hirshfeld charge -0.16) and Br (Hirshfeld charge -0.83). So this value isn't comparable with an intact ion's.", "ωB97M-V": -1.2, "PBE0-D3(BJ)": -1.19, "r²SCAN-D4": -1.3, "B2GP-PLYP-D3(BJ)": -1.13, "CCSD(T)": -1.13}, {"member": "e⁻ + NI3 → NI2⁻ (as loosely held pieces) + I (X = I)", "note": "NI2⁻ has 1 stretched or broken N–I bond (5.26 Å). Without the long bond, its pieces are NI (Hirshfeld charge -0.24) and I (Hirshfeld charge -0.76). So this value isn't comparable with an intact ion's.", "ωB97M-V": -1.46, "PBE0-D3(BJ)": -1.53, "r²SCAN-D4": -1.74, "B2GP-PLYP-D3(BJ)": -1.27, "CCSD(T)": -1.36}], "agreement": {"margin": 0.05, "all methods": {"on_each_member's_sign": {"agree": 4, "disagree": 0}, "on_each_pair's_order": {"agree": 6, "disagree": 0}}, "PBE0-D3(BJ) against ωB97M-V": {"on_each_member's_sign": {"agree": 4, "disagree": 0}, "on_each_pair's_order": {"agree": 6, "disagree": 0}, "mean_difference": -0.0275, "mean_absolute_difference_as_percent_of_the_mean_size": 1.8, "mean_absolute_difference_in_changes_between_members_as_percent_of_their_mean_size": 1.8}, "r²SCAN-D4 against ωB97M-V": {"on_each_member's_sign": {"agree": 4, "disagree": 0}, "on_each_pair's_order": {"agree": 6, "disagree": 0}, "mean_difference": -0.158, "mean_absolute_difference_as_percent_of_the_mean_size": 8.8, "mean_absolute_difference_in_changes_between_members_as_percent_of_their_mean_size": 5.0}, "B2GP-PLYP-D3(BJ) against ωB97M-V": {"on_each_member's_sign": {"agree": 4, "disagree": 0}, "on_each_pair's_order": {"agree": 6, "disagree": 0}, "mean_difference": 0.0125, "mean_absolute_difference_as_percent_of_the_mean_size": 6.6, "mean_absolute_difference_in_changes_between_members_as_percent_of_their_mean_size": 6.9}, "CCSD(T) against ωB97M-V": {"on_each_member's_sign": {"agree": 4, "disagree": 0}, "on_each_pair's_order": {"agree": 6, "disagree": 0}, "mean_difference": 0.0175, "mean_absolute_difference_as_percent_of_the_mean_size": 3.8, "mean_absolute_difference_in_changes_between_members_as_percent_of_their_mean_size": 3.6}}}]}